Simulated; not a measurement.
{"formula": "SrZnAsO", "space_group": "P-3m1", "property": "relaxed structure and formation energy", "method": {"name": "r²SCAN", "program": "dft", "known_error": "On compounds other than oxides and halides in our tests, it missed measured formation enthalpies by 0.06 eV per atom and volumes by 1.6% on average. Its competing phases and elements may have used any of our builds. Put on one zero, their energies agreed within 0.13 meV per atom in nine of ten, but about one magnetic run in fifty ended in another state."}, "notes": ["A learned potential took the relaxation's first steps, and DFT finished it. No distortion of lower symmetry was looked for, except any that an order of spins or orbitals brings, so the crystal may be unstable against one.", "The hull is built from a list of measured and predicted phases of these elements, in the same method. Most of those were relaxed by a learned potential and then loosely by DFT, which in a few left the potential's cell as it was.", "The formation energy is relative to fcc Sr (ferromagnetic in r²SCAN, unlike the real metal; the moments lower that metal by about 8 meV per Sr atom), hcp Zn, black As (not its usual form) and O₂ molecules.", "Our list of phases has no other structure of this formula, so none was compared.", "The gap of an oxide of Zn, Cd, In or tetravalent Sn in r²SCAN is often half the real one."], "caution": "Some of these results are doubtful; see the notes after them.", "structure": {"cell": {"a": 4.259, "c": 10.001}, "sites": [["Sr", "2d", "1/3", "2/3", 0.1316], ["Zn", "2d", "1/3", "2/3", 0.6728], ["As", "2c", 0, 0, 0.3779], ["O", "2d", "1/3", "2/3", 0.8837]], "relaxed_in": "r²SCAN", "before_relaxation": {"source": "a calculated one from the Alexandria database", "space_group": "P-3m1", "cell": {"a": 4.304, "c": 10.148}, "sites": [["Sr", "2d", "1/3", "2/3", 0.1305], ["Zn", "2d", "1/3", "2/3", 0.6716], ["As", "2c", 0, 0, 0.3782], ["O", "2d", "1/3", "2/3", 0.8847]]}}, "values": {"formation_energy_eV_per_atom": -1.6, "energy_above_hull_meV_per_atom": 23, "cohesive_energy_eV_per_atom": 3.84, "band_gap_eV": 0.32, "gap_is_direct": true, "least_direct_gap_eV": 0.32, "density_g_per_cm3": 5.16, "volume_Å3_per_atom": 19.64, "magnetic_order": "none", "dimensions_of_bonding": 3, "is_polar": false, "nearest_neighbours_Å": {"Zn–O": 2.11, "As–As": 2.44, "Sr–O": 2.46}, "neighbours": {"Sr": "4 O (3 at 2.46 and 1 at 2.48 Å) [SrO₄, all to one side, with angles of 86 and 120°]", "Zn": "1 O at 2.11 Å and 3 As at 2.51 Å [ZnOAs₃ tetrahedron, angles 102 to 116°]", "As": "1 As at 2.44 Å and 3 Zn at 2.51 Å", "O": "1 Zn at 2.11 Å and 4 Sr (3 at 2.46 and 1 at 2.48 Å)"}, "shortest_distances_of_other_pairs_Å": {"Sr–Zn": 3.14, "Sr–Sr": 3.6}, "lowest_mixture_of_other_formulas": [{"formula": "Sr2Zn3As2O2", "space_group": "I4/mmm", "share_of_atoms": 0.562, "formation_energy_eV_per_atom": -1.489, "structure_is_from": "the Materials Project"}, {"formula": "SrO", "space_group": "Fm-3m", "share_of_atoms": 0.25, "formation_energy_eV_per_atom": -2.976, "structure_is_from": "the Materials Project"}, {"formula": "ZnAs2", "space_group": "P2_1/c", "share_of_atoms": 0.188, "formation_energy_eV_per_atom": -0.223, "structure_is_from": "the Materials Project"}], "energy_above_that_mixture_meV_per_atom": 23}, "notes_on_the_results": {"notes": ["With a gap as narrow as this crystal's, r²SCAN can put the wrong valley lowest, as it does in Ge.", "Through its 4 O, Sr shares edges with 3 Sr, and corners with 6 Sr (Sr–O–Sr 120°) and 4 Zn. Through its 3 As and 1 O, Zn shares corners with 4 Sr and 6 Zn (Zn–As–Zn 116°).", "No moments survive from a start with parallel spins.", "The band gap is direct, at Γ."]}, "run_times": {"relaxation_and_ground_state": ["The learned potential PET-MAD, first guess at the structure, which DFT may not use (8 atoms): 11 s on 4 vCPUs (AMD EPYC).", "r²SCAN single point, 5 runs (8 atoms): from 9 s (81 k-points, spin-polarised) to 12 s (400 k-points) on 4 vCPUs (AMD EPYC), summing to 49 s.", "r²SCAN relaxation (8 atoms, 144 k-points, 5 steps): 10 s on 4 vCPUs (AMD EPYC).", "r²SCAN single point with band energies, 2 runs (8 atoms, 144 k-points): 7 s (bands at 8 k-points) and 24 s (bands at 110 k-points) on 4 vCPUs (AMD EPYC).", "Together these used 6.7 vCPU-minutes."]}}